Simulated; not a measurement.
{"formula": "NdIr2Si2", "space_group": "I4/mmm", "property": "vacancy", "of": {"defect": "Nd vacancy", "charge": 0}, "method": {"name": "r²SCAN supercell, relaxed in a fixed cell", "program": "our DFT code", "known_error": "In 25 pure metals the vacancy's energy was 0.3 eV from the measured one on average and up to 1.1 eV off; no alloy or metallic compound was checked, and of magnetic compounds only two oxides, whose O vacancies were 0.3 and 0.9 eV too high."}, "notes": ["It is in a supercell of 60 atoms that repeats every 10.2 Å.", "The 4f electrons of Nd are held in the core, so their moments are left out, and their number can't change beside a vacancy.", "In the compound the chemical potential of Nd is at most its element's, and wherever it is lower, the vacancy costs less by as much.", "The values leave out spin–orbit coupling.", "The remaining notes are on the crystal's structure and ground state.", "Nd is calculated as trivalent, with its 4f electrons held in the core, so their moment and levels are left out. Its PAW file is pslibrary's, regenerated with an added f projector that was set by agreement with VASP.", "The ground state's values with spin–orbit coupling are our DFT code's without it, plus the changes that VASP finds in r²SCAN, since our DFT code can't add it with our PAW files that hold 4f electrons in the core."], "caution": "The crystal's structure or ground state is in some doubt; see the notes after the results.", "structure": {"cell": {"a": 4.099, "c": 10.158}, "sites": [["Nd", "2a", 0, 0, 0], ["Ir", "4d", 0, 0.5, 0.25], ["Si", "4e", 0, 0, 0.3742]], "relaxed_in": "r²SCAN", "starting_structure": "a calculated one from the Materials Project"}, "values": {"formation_energy_with_its_atom_put_in_its_element_eV": 4.32, "the_same_with_no_atom_moved_eV": 4.43, "element_as": "double hcp Nd (space group P6_3/mmc)", "change_of_net_moment_without_4f_moments_muB": 0.0}, "ground_state": {"method": "r²SCAN", "program": "our DFT code", "energy_above_hull_meV_per_atom": 0, "magnetic_order_without_4f_moments": "none"}, "notes_on_the_results": {"notes": ["Relaxing moves the nearest atoms: 10 Si by 0.03 Å inwards on average; 8 Ir by under 0.01 Å.", "A learned potential (PET-OMat) gave DFT its first guess, and found no other low minimum by pushing the atoms around this vacancy.", "The remaining notes are on the crystal's structure and ground state.", "Learned potentials relaxed some other structures of this formula and put them higher, and DFT didn't calculate them, so one may still be lower."]}, "run_times": {"this_property": ["The learned potential PET-OMat, relaxations of a supercell with a vacancy (59 atoms, 1 defect position): 22 s on 16 vCPUs (Intel Xeon).", "Our DFT code, r²SCAN relaxation in a fixed cell, 2 runs (16 k-points, 4 steps): 28 s (60 atoms) and 37 s (59 atoms) on 16 vCPUs (Intel Xeon).", "Our DFT code, r²SCAN single point, 4 runs (59 atoms): from 16 s (16 k-points) to 72 s (144 k-points) on 16 vCPUs (Intel Xeon), summing to 2.8 min.", "Our DFT code, r²SCAN single point, 2 runs (5 atoms): 9 s (192 k-points) and 25 s (1,728 k-points) on 4 vCPUs (Intel Xeon).", "Together these used 70 vCPU-minutes.", "Its runs, timed or not, include those on the perfect crystal, but not any shared ones behind its element's energy."]}}